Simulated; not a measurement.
{"formula": "Sc2CHF", "space_group": "P3m1", "property": "orbital make-up of the electronic states", "method": {"name": "r²SCAN, with Löwdin's projections of the states", "program": "our DFT code", "known_error": "In our tests on 61 crystals, our DFT code and VASP agreed within 0.05 eV on a centre and 1 point on a share nine times in ten, but another choice of orbitals often changes a share by 10 to 60% of itself, and typically moves a centre by 0.1 eV, or by 0.3 for an early metal's d and 0.7 for a metal's p."}, "notes": ["Our DFT code projects the states on free atoms' orbitals, made orthogonal by Löwdin's method, and our own script averages over energy, so counts and shares are approximate.", "A shell's centre is the mean energy of the middle 80% of its filled states, over all its element's atoms, and its marks are the means around their 10% and 90% points. Its count includes its share of the bonds, so a formally empty shell has one too.", "What a shell has below the lowest energy that is counted, as in the 2s bands of N, O and F, is left out, so its count can be short.", "Energies are from the valence-band top, and states are counted down to −12 eV. A shell may have gaps between its marks, so its centre is a mean and needn't be a level. Weight in a distant band can pull a mark far out, and the centre too.", "The shares of the highest filled and the lowest empty state are means over any states that are degenerate with them. Those within 0.3 eV can differ, since a flatter band nearby can outweigh that state.", "The rest of the states lies in shells that aren't named, such as most elements' outer s, or in no orbital, as between the atoms. Most metals' empty p shells aren't projected on, so their neighbours' counts and shares take in part of that weight.", "The d shell of Sc is wide enough to take in part of the neighbours' states, so its weight in the filled states can be too high.", "The remaining notes are on the crystal's structure and ground state.", "The gap in r²SCAN is typically 20 to 30% too narrow, by our tests."], "structure": {"cell": {"a": 3.345, "c": 5.93}, "sites": [["Sc", "1a", 0, 0, 0], ["Sc", "1b", "1/3", "2/3", 0.4206], ["C", "1c", "2/3", "1/3", 0.2035], ["H", "1a", 0, 0, 0.5545], ["F", "1b", "1/3", "2/3", 0.8056]], "relaxed_in": "r²SCAN", "starting_structure": "a calculated one from the Open Quantum Materials Database"}, "values": {"filled_shells": {"Sc 3d": {"electrons_per_atom": 1.6, "centre_eV": -2.22, "lower_mark_eV": -7.8, "upper_mark_eV": -0.3}, "C 2p": {"electrons_per_atom": 3.5, "centre_eV": -0.93, "lower_mark_eV": -2.2, "upper_mark_eV": -0.3}, "H 1s": {"electrons_per_atom": 1.3, "centre_eV": -3.21, "lower_mark_eV": -5.4, "upper_mark_eV": -1.1}, "F 2p": {"electrons_per_atom": 5.6, "centre_eV": -6.96, "lower_mark_eV": -7.4, "upper_mark_eV": -6.2}}, "shares_within_0.3_eV_of_the_valence_band_top_percent": {"C 2p": 52, "Sc 3d": 39, "H 1s": 5, "F 2p": 2, "the rest": 2}, "shares_within_0.3_eV_of_the_conduction_band_bottom_percent": {"Sc 3d": 92, "F 2p": 3, "C 2p": 1, "H 1s": 1, "the rest": 3}, "shares_of_the_highest_filled_state_percent": {"C 2p": 39, "Sc 3d": 29, "H 1s": 20, "F 2p": 9, "the rest": 3}, "shares_of_the_lowest_empty_state_percent": {"Sc 3d": 94, "F 2p": 2, "C 2p": 1, "the rest": 3}}, "ground_state": {"method": "r²SCAN", "program": "our DFT code", "energy_above_hull_meV_per_atom": 25, "magnetic_order": "none"}, "run_times": {"this_property": ["Our DFT code, r²SCAN single point with density of states (5 atoms, 405 k-points, 3,610-point k-mesh for the density of states): 32 s on 4 vCPUs (Intel Xeon)."]}}